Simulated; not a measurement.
{"formula": "Sc4Ni2Cu", "space_group": "R-3m", "property": "Bader charges", "method": {"name": "r²SCAN, with Bader's analysis of the density", "program": "our DFT code", "known_error": "In our tests on over 100 crystals, our DFT code's and VASP's mean charges of an element differed by 0.01 e in the median, and by about 0.3 e at most, in perchlorates, where our DFT code's match a calculation with all the electrons."}, "notes": ["Sites are numbered by element in the order of the structure's list, and are given only where an element's atoms differ by 0.05 e or more.", "A Bader charge is not an oxidation state: in a salt it's usually smaller, and in an alloy it also counts how the atoms share the space.", "Our own script averages the atoms' charges, and gives any maximum of the density on a bond between two like atoms of a non-metal or metalloid to those atoms.", "Electrons between the atoms, as in an electride, count as an atom's unless the density has a maximum there."], "structure": {"cell": {"a": 4.478, "c": 21.468}, "sites": [["Sc", "6c", 0, 0, 0.1284], ["Sc", "6c", 0, 0, 0.3794], ["Ni", "6c", 0, 0, 0.2539], ["Cu", "3a", 0, 0, 0]], "relaxed_in": "r²SCAN", "starting_structure": "a calculated one from the Alexandria database"}, "values": {"mean_charges_e": {"Sc": 1.4, "Ni": -2.14, "Cu": -1.31}, "charges_of_unlike_sites_e": {"Sc1": 1.35, "Sc2": 1.45}, "mean_basin_volumes_Å3": {"Sc": 12.5, "Ni": 27.1, "Cu": 19.9}}, "ground_state": {"method": "r²SCAN", "program": "our DFT code", "energy_above_hull_meV_per_atom": 61, "magnetic_order": "none"}, "run_times": {"this_property": ["Our DFT code, r²SCAN single point with Bader charges (7 atoms, 864 k-points): 25 s on 4 vCPUs (AMD EPYC)."]}}